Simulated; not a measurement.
{"material": "amorphous SiO₂/largely crystalline HfO₂ with an oxide layer of 50% Ta and 50% W, at 3.6×10¹⁴ cations/cm²", "family": "thinner and thicker dipole layers between amorphous silica and largely crystalline hafnia", "design": {"dopant": "W", "codopant": "Ta", "share": 50, "cations": 4}, "added_cations_1e14_per_cm2": {"Ta": 1.81, "W": 1.81}, "method": "Learned potentials made this structure. NEP89 quenched the two films, and PET-MAD relaxed them, and then, with every mass set to 25 u, melted the middle of the stack at 5000 K, held it at 3200 K for 4.5 ps, cooled it to 1400 K in 9 ps and then to 100 K, and relaxed it. r²SCAN at 500 eV (PAW, Γ point, dipole correction) then relaxed it for up to 12 steps, towards 0.12 eV/Å. Atoms tagged 0 stayed where the potentials put them, and those tagged 2 moved as one body. The undoped stacks' and crystalline oxides' values were calculated beforehand in the DFT code, with the same PAW files. A threshold shift is the vacuum step of a blank, which is the same stack with a layer of HfO₂, less this stack's. The blank's layer has as many cations as this one. What HSE06 adds to the blank is taken from a blank with eight. No cell was tested for whether bonds still join the silica to the hafnia.", "check_against_measurements": "At this dose the method failed its check. With La, Al and Y, mean shifts from the blank were 0.165 V off, where predicting no shift gives 0.166, though the three came out in the measured order. From the stack with no layer, which wasn't the check's zero, they were 0.05 V off. The measured values were interpolated or scaled from other doses, and the other elements and quantities are unchecked at this one. Measured with Ta alone, in other stacks: about +0.1 V from a cap of unknown dose (Sato et al., VLSI Symposium 2008). No measured shift was compared for W.", "limits": "There is no silicon channel, gate metal or fixed charge, and the layer was put at the interface by hand. The potentials have no explicit long-range electrostatics. PET-MAD's energies favour large dipoles more than r²SCAN's do, so it probably exaggerates differences between layers. The slab's free faces can set its gap. The melt's height is fixed by an assumed volume for each oxide, which the added thickness mostly repeats.", "note": "This is one small glass. Its step scatters from glass to glass by 0.6 to 1.2 V, depending on the layer, so only the mean of many is a prediction. A state's shares are as the DFT code divides it among the atoms, and another division would give other shares.", "zero_of_the_shifts": "The blank only adds HfO₂ to HfO₂, which should shift nothing, yet its vacuum step lies 0.21 ± 0.05 V from that of the stack with no layer, for an unknown cause. So the zero of these shifts is unsure by about that much, and those from the blank were mostly more negative than the measured ones. This layer's mean shift is negative from the blank and positive from the stack with no layer, so the calculation doesn't show which way it moves a threshold.", "threshold_shift_of_all_cells_V": {"mean": -0.165, "standard_error": 0.078, "cells": 126, "mean_from_the_stack_with_no_layer": 0.047}, "r2SCAN": {"vacuum_step_hafnia_less_silica_eV": -1.177, "slab_gap_eV": 3.243, "highest_filled_state_shares": {"Si": 0.0, "O": 0.95, "Hf": 0.05, "W": 0.0, "Ta": 0.0}, "lowest_empty_state_shares": {"Si": 0.0, "O": 0.37, "Hf": 0.06, "W": 0.54, "Ta": 0.04}, "threshold_shift_V": 0.511, "largest_force_left_eV_per_angstrom": 0.054, "dopants": {"Ta": {"effective_coordination_number": 4.8, "oxygen_bond_angstrom": 1.933, "share_of_its_oxygens_on_Si": 0.0, "share_of_its_oxygens_on_Hf": 0.91}, "W": {"effective_coordination_number": 4.07, "oxygen_bond_angstrom": 1.802, "share_of_its_oxygens_on_Si": 0.0, "share_of_its_oxygens_on_Hf": 0.67}}, "Si_O_Si_bridges": 45, "oxygens_on_one_Si": 6, "O_O_bonds": 0}, "structure_from_the_learned_potentials": {"cell_angstrom": [10.5, 10.5, 29.0], "elements": "Si O Si O O O O O O Si O O Si O O O Si O O O Si O O O Si O O O O O Si O Si Si Si Si Si Si O O O O O Si Si O O O Si O O Si O Si Si O O Si O Si O O O O Si O O O O O Si O O O O Hf O O O O Hf O O Hf O Hf Hf O O O O O Hf O Hf O Hf O Hf Hf Hf O Hf O Hf O Hf O Hf O O Hf O O Hf O Hf O O O O O O Hf Hf Hf Hf O O O O Hf O O O O O O O O O Hf O O O O O W Ta Ta O O O O O O O O W", "tags": "110101100111101110000000111110101111000111001001001010011001101110010001122221121222121211112112111212122211222112112211121112211222222211112212111111111111111", "positions_angstrom": [[8.703, 5.381, 11.44], [8.118, 3.168, 15.532], [9.562, 9.841, 6.774], [10.272, 9.406, 12.276], [8.583, 8.67, 6.166], [9.88, 4.258, 11.39], [8.756, 1.937, 13.026], [3.155, 3.699, 8.33], [9.185, 4.072, 6.07], [3.319, 5.409, 11.754], [2.502, 0.557, 10.283], [10.432, 0.573, 10.353], [7.931, 7.728, 9.892], [2.905, 9.26, 8.062], [3.725, 8.828, 10.708], [5.828, 3.463, 10.159], [2.632, 9.491, 9.706], [1.441, 1.63, 7.765], [7.373, 2.01, 6.249], [2.531, 6.176, 7.779], [7.741, 3.559, 6.701], [5.068, 5.57, 8.059], [2.299, 7.861, 5.839], [6.284, 1.317, 8.521], [1.219, 1.456, 10.761], [1.308, 2.892, 10.026], [9.147, 8.767, 9.983], [4.571, 4.483, 12.208], [7.153, 10.413, 12.362], [8.574, 0.166, 7.791], [6.73, 8.858, 12.532], [7.752, 3.458, 8.356], [3.666, 8.454, 12.329], [6.921, 2.526, 9.406], [5.959, 3.822, 11.752], [7.503, 1.482, 12.154], [7.122, 0.737, 7.264], [2.515, 6.272, 6.162], [0.587, 4.054, 7.785], [2.498, 9.187, 13.176], [6.216, 2.43, 12.556], [3.408, 5.609, 10.159], [2.121, 0.061, 5.861], [1.067, 1.28, 6.196], [8.962, 7.165, 13.884], [4.037, 5.784, 5.685], [10.129, 0.573, 5.862], [1.217, 8.786, 10.08], [3.575, 5.255, 8.614], [0.416, 9.106, 7.286], [7.28, 4.774, 11.978], [7.108, 8.424, 6.865], [9.272, 6.541, 12.426], [5.492, 5.781, 6.499], [1.964, 9.177, 6.736], [6.924, 8.061, 11.122], [5.164, 8.758, 12.92], [1.657, 3.068, 8.501], [7.347, 8.009, 8.425], [0.621, 3.758, 12.346], [8.413, 6.172, 10.041], [6.373, 9.893, 6.706], [3.414, 6.846, 12.457], [1.927, 4.693, 12.17], [10.379, 9.476, 10.672], [0.985, 2.749, 5.487], [1.237, 5.369, 5.614], [7.802, 1.836, 10.582], [6.233, 7.219, 6.233], [6.572, 4.59, 6.173], [0.334, 4.105, 6.184], [7.673, 8.151, 13.706], [1.594, 0.94, 14.748], [2.346, 8.195, 21.692], [0.583, 3.261, 23.508], [4.095, 7.081, 21.979], [5.841, 5.674, 21.493], [0.562, 1.559, 19.862], [5.765, 1.513, 17.94], [7.599, 0.454, 23.444], [5.976, 0.105, 19.403], [4.091, 3.265, 23.506], [0.59, 0.452, 23.45], [4.089, 1.83, 21.981], [7.598, 1.361, 19.902], [0.595, 7.078, 21.986], [9.51, 5.398, 19.341], [7.587, 3.264, 23.503], [8.894, 3.793, 18.501], [10.194, 6.112, 17.409], [4.454, 6.728, 16.764], [4.022, 0.308, 15.989], [9.338, 4.414, 23.081], [5.386, 5.217, 14.747], [7.104, 4.825, 15.733], [2.334, 0.418, 21.496], [9.196, 0.106, 19.417], [2.204, 6.79, 17.878], [0.637, 9.562, 13.978], [2.337, 4.413, 23.081], [2.158, 0.217, 19.336], [5.839, 2.946, 21.686], [0.277, 5.226, 15.605], [4.088, 5.705, 23.447], [0.585, 1.828, 21.979], [4.102, 8.513, 23.507], [0.586, 8.003, 18.154], [0.578, 6.848, 19.837], [5.84, 4.415, 23.075], [7.595, 8.514, 23.505], [5.846, 8.198, 21.684], [3.879, 8.113, 18.153], [0.798, 4.29, 19.367], [9.338, 5.674, 21.5], [2.4, 5.527, 19.393], [0.349, 3.362, 16.314], [9.348, 9.666, 23.076], [9.349, 8.196, 21.692], [4.055, 2.066, 19.796], [1.023, 2.135, 12.247], [9.168, 8.672, 17.695], [0.6, 8.511, 23.513], [5.578, 3.993, 16.875], [0.011, 2.7, 18.202], [9.612, 2.128, 14.77], [7.59, 1.83, 21.975], [5.848, 9.663, 23.076], [7.918, 6.76, 19.641], [4.018, 9.858, 19.437], [5.843, 0.421, 21.493], [7.586, 5.706, 23.453], [7.595, 7.081, 21.98], [4.092, 0.454, 23.449], [2.336, 2.942, 21.696], [9.344, 0.421, 21.489], [2.332, 5.67, 21.497], [3.524, 4.318, 18.157], [7.271, 6.393, 17.023], [6.212, 3.929, 19.438], [0.113, 3.902, 13.899], [0.589, 5.703, 23.458], [2.347, 9.663, 23.081], [7.581, 9.371, 19.585], [9.337, 2.948, 21.687], [8.746, 5.85, 14.855], [10.354, 7.742, 14.558], [3.44, 3.074, 15.567], [2.776, 1.473, 15.975], [4.021, 5.094, 16.03], [7.523, 7.848, 18.149], [0.503, 9.511, 19.558], [5.858, 8.806, 17.952], [2.183, 9.267, 17.733], [2.056, 1.556, 17.697], [9.526, 1.065, 17.742], [2.218, 5.496, 15.43], [3.912, 6.965, 19.787], [9.76, 0.172, 14.88], [5.059, 3.1, 18.538]]}, "structure_after_r2SCAN": {"cell_angstrom": [10.5, 10.5, 29.0], "elements": "Si O Si O O O O O O Si O O Si O O O Si O O O Si O O O Si O O O O O Si O Si Si Si Si Si Si O O O O O Si Si O O O Si O O Si O Si Si O O Si O Si O O O O Si O O O O O Si O O O O Hf O O O O Hf O O Hf O Hf Hf O O O O O Hf O Hf O Hf O Hf Hf Hf O Hf O Hf O Hf O Hf O O Hf O O Hf O Hf O O O O O O Hf Hf Hf Hf O O O O Hf O O O O O O O O O Hf O O O O O W Ta Ta O O O O O O O O W", "tags": "110101100111101110000000111110101111000111001001001010011001101110010001122221121222121211112112111212122211222112112211121112211222222211112212111111111111111", "positions_angstrom": [[8.752, 5.352, 11.429], [8.189, 3.085, 15.54], [9.562, 9.841, 6.774], [10.299, 9.336, 12.265], [8.583, 8.67, 6.166], [9.931, 4.228, 11.381], [8.796, 1.907, 13.0], [3.155, 3.699, 8.33], [9.185, 4.072, 6.07], [3.36, 5.382, 11.755], [2.535, 0.531, 10.287], [10.467, 0.537, 10.358], [7.974, 7.705, 9.874], [2.905, 9.26, 8.062], [3.787, 8.806, 10.686], [5.851, 3.447, 10.161], [2.671, 9.469, 9.708], [1.441, 1.63, 7.765], [7.373, 2.01, 6.249], [2.531, 6.176, 7.779], [7.741, 3.559, 6.701], [5.068, 5.57, 8.059], [2.299, 7.861, 5.839], [6.284, 1.317, 8.521], [1.251, 1.426, 10.761], [1.325, 2.863, 10.027], [9.206, 8.726, 9.94], [4.621, 4.471, 12.201], [7.203, 10.379, 12.359], [8.574, 0.166, 7.791], [6.794, 8.82, 12.533], [7.752, 3.458, 8.356], [3.732, 8.422, 12.303], [6.937, 2.513, 9.405], [6.002, 3.797, 11.75], [7.538, 1.448, 12.136], [7.122, 0.737, 7.264], [2.515, 6.272, 6.162], [0.587, 4.054, 7.785], [2.556, 9.155, 13.132], [6.252, 2.397, 12.544], [3.415, 5.595, 10.16], [2.121, 0.061, 5.861], [1.067, 1.28, 6.196], [9.011, 7.095, 13.9], [4.037, 5.784, 5.685], [10.129, 0.573, 5.862], [1.267, 8.754, 10.092], [3.575, 5.255, 8.614], [0.416, 9.106, 7.286], [7.333, 4.739, 11.967], [7.108, 8.424, 6.865], [9.325, 6.484, 12.439], [5.492, 5.781, 6.499], [1.964, 9.177, 6.736], [6.989, 8.035, 11.118], [5.224, 8.717, 12.909], [1.657, 3.068, 8.501], [7.347, 8.009, 8.425], [0.666, 3.727, 12.342], [8.462, 6.148, 10.032], [6.373, 9.893, 6.706], [3.462, 6.82, 12.448], [1.976, 4.659, 12.184], [10.418, 9.436, 10.665], [0.985, 2.749, 5.487], [1.237, 5.369, 5.614], [7.827, 1.81, 10.563], [6.233, 7.219, 6.233], [6.572, 4.59, 6.173], [0.334, 4.105, 6.184], [7.732, 8.098, 13.702], [1.726, 0.773, 14.777], [2.431, 7.982, 21.746], [0.668, 3.048, 23.562], [4.18, 6.868, 22.033], [5.926, 5.462, 21.548], [0.645, 1.365, 19.903], [5.851, 1.318, 17.964], [7.684, 0.242, 23.498], [6.06, -0.084, 19.456], [4.176, 3.052, 23.56], [0.675, 0.239, 23.504], [4.174, 1.617, 22.035], [7.683, 1.158, 19.949], [0.68, 6.865, 22.04], [9.597, 5.196, 19.396], [7.672, 3.051, 23.558], [8.988, 3.598, 18.553], [10.267, 5.95, 17.458], [4.532, 6.544, 16.825], [4.126, 0.063, 16.044], [9.422, 4.201, 23.135], [5.417, 5.04, 14.786], [7.156, 4.72, 15.752], [2.418, 0.205, 21.55], [9.283, -0.101, 19.468], [2.282, 6.598, 17.943], [0.699, 9.475, 13.952], [2.422, 4.2, 23.135], [2.238, 0.024, 19.385], [5.924, 2.733, 21.74], [0.33, 5.076, 15.651], [4.173, 5.492, 23.501], [0.67, 1.615, 22.033], [4.186, 8.3, 23.562], [0.67, 7.818, 18.225], [0.666, 6.64, 19.895], [5.925, 4.202, 23.129], [7.68, 8.301, 23.559], [5.931, 7.985, 21.738], [3.964, 7.924, 18.217], [0.892, 4.092, 19.381], [9.423, 5.461, 21.554], [2.48, 5.333, 19.446], [0.387, 3.203, 16.324], [9.433, 9.453, 23.131], [9.434, 7.983, 21.746], [4.146, 1.879, 19.832], [1.064, 2.101, 12.252], [9.253, 8.514, 17.797], [0.685, 8.298, 23.567], [5.7, 3.867, 16.95], [0.096, 2.503, 18.223], [9.665, 2.066, 14.737], [7.675, 1.617, 22.029], [5.933, 9.45, 23.13], [8.001, 6.561, 19.704], [4.094, 9.669, 19.496], [5.928, 0.208, 21.548], [7.671, 5.494, 23.507], [7.68, 6.868, 22.034], [4.177, 0.242, 23.503], [2.421, 2.729, 21.75], [9.429, 0.208, 21.543], [2.416, 5.457, 21.552], [3.606, 4.138, 18.193], [7.37, 6.24, 17.084], [6.299, 3.678, 19.516], [0.159, 3.847, 13.899], [0.674, 5.49, 23.512], [2.432, 9.45, 23.135], [7.656, 9.175, 19.678], [9.422, 2.735, 21.741], [8.79, 5.782, 14.873], [10.403, 7.688, 14.562], [3.587, 2.867, 15.669], [2.905, 1.255, 16.019], [4.081, 4.911, 16.104], [7.606, 7.677, 18.235], [0.599, 9.311, 19.633], [5.937, 8.633, 18.028], [2.26, 9.078, 17.79], [2.133, 1.342, 17.717], [9.594, 0.877, 17.803], [2.276, 5.303, 15.499], [4.002, 6.766, 19.838], [9.846, 0.122, 14.833], [5.154, 2.903, 18.564]]}, "run_times": ["melt and quench of 2 cells with the learned potential PET-MAD, 64 runs (159 atoms): 2,509 to 5,052 s each on 4 vCPUs (AMD EPYC, Intel Xeon).", "r²SCAN relaxation, 128 runs (159 atoms): 104 to 680 s each on 16 vCPUs (AMD EPYC, Intel Xeon).", "HSE06 single point, 4 runs (159 atoms): 399 to 726 s each on 16 vCPUs (AMD EPYC)."]}